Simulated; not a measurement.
{"formula": "Cs4GeO4", "space_group": "P-1", "property": "refractive index and optical absorption", "method": {"name": "r²SCAN by independent particles, moved to HSE06's gap, without excitons, local fields, phonons or spin–orbit coupling", "program": "dft", "known_error": "In our tests on 54 crystals with direct gaps over 1.2 eV, it missed the refractive index measured below the gap by 3% on average, while Abbe numbers were about a quarter too high, and absorption near the edge was often only half the measured."}, "notes": ["The onsets share the error of HSE06's gap. In our tests on 31 oxides and halides of Zn, Cd, Ga, In, Ge, Sn or Sb, HSE06's gap was nearly always narrower than the measured one, by 0.55 eV on average.", "The remaining notes are on the crystal's structure and ground state.", "The gap in r²SCAN is typically 20 to 30% too narrow, by our tests."], "caution": "The crystal's structure or ground state is in some doubt; see the notes after the results.", "structure": {"cell": {"a": 7.012, "b": 6.992, "c": 10.274, "alpha": 77.85, "beta": 74.27, "gamma": 68.23}, "sites": [["Cs", "2i", 0.131, 0.1952, 0.3641], ["Cs", "2i", 0.1147, 0.8048, 0.1397], ["Cs", "2i", 0.3122, 0.298, -0.0135], ["Cs", "2i", 0.3952, 0.2937, 0.6023], ["Ge", "2i", 0.3284, 0.7815, 0.758], ["O", "2i", 0.1051, 0.7189, 0.8618], ["O", "2i", 0.2571, 0.9146, 0.6008], ["O", "2i", 0.3747, 0.9577, 0.8387], ["O", "2i", 0.4454, 0.4439, 0.2667]], "relaxed_in": "r²SCAN", "starting_structure": "a guess, made by putting other elements into another crystal's structure, and relaxing or resizing it with learned potentials"}, "values": {"refractive_index_at_long_wavelengths": 1.74, "electronic_permittivity": 3.02, "refractive_index_at_589_nm": 1.77, "refractive_index_at_589_nm_by_polarisation": {"at 31° from b": 1.76, "at 40° from c": 1.77, "at 57° from c": 1.78}, "birefringence_at_long_wavelengths": 0.016, "birefringence_at_589_nm": 0.019, "abbe_number": 35, "onset_of_direct_absorption_at_1_per_μm_eV": 4.24, "onset_above_band_gap_eV": 0.51, "onset_of_direct_absorption_at_10_per_μm_eV": 5.51, "direct_absorption_at_589_nm_per_μm": 0, "efficiency_of_an_ideal_solar_cell_0.5_μm_thick_by_direct_absorption_percent": 0.0}, "ground_state": {"method": "r²SCAN", "program": "dft", "energy_above_hull_meV_per_atom": 0, "magnetic_order": "none"}, "notes_on_the_results": {"notes": ["Every transition is moved up by 0.89 eV, which makes the least direct gap 3.81 eV, as in HSE06. The band gap in HSE06 is 3.72 eV, and without phonons nothing is absorbed between the two.", "The transition across r²SCAN's least direct gap, at Γ, is weak: its Kane energy 2|p|²/m is 0.01 eV, as a mean over polarisations. That is summed over the 2 transitions within about 0.03 eV of the lowest. The first transition at that point whose mean Kane energy is 1 eV or more lies 0.43 eV higher.", "Direct absorption that is under 1 per μm, but can still matter in a thick piece, begins at the least direct gap of 3.81 eV.", "The polarisations' onsets lie close together: their spread, from where one reaches 1 per μm to where all do, is 0.03 eV.", "Up to 11 eV, the mean ε₂, smoothed by 0.1 eV, has a peak of 3.0 at 7.4 eV.", "The remaining notes are on the crystal's structure and ground state.", "The crystal's relaxation moved far from the starting structure."]}, "run_times": {"this_property": ["HSE06 single point with band energies (18 atoms, 24 k-points, bands at 5 k-points): 37 s on 32 vCPUs (Intel Xeon).", "r²SCAN single point with independent-particle optics (18 atoms, 48 k-points, 156 bands, k·p interpolation between the k-points): 28 s on 16 vCPUs (AMD EPYC).", "r²SCAN single point with independent-particle optics (18 atoms, 48 k-points, 1 k-point for the optics, 36 empty bands): 16 s on 16 vCPUs (Intel Xeon).", "Together these used 31 vCPU-minutes."]}}